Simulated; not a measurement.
{"formula": "CeNdH2Br4", "space_group": "P-6m2", "property": "magnetic ground state among collinear orders", "method": {"name": "r²SCAN+rVV10", "program": "our DFT code", "known_error": "On compounds of Ce, Yb and the actinides in our tests, it told rightly whether a magnet has a net moment or is an antiferromagnet in 29 of 41, and gave moments to 30 of 43 that have no magnetic order. Its competing phases and elements may have used any of our builds. Put on one zero, their energies agreed within 0.13 meV per atom in nine of ten, but about one magnetic run in fifty ended in another state."}, "notes": ["The moments are spins alone, and a site's is that within a sphere whose radius is about 0.4 of its atom's shortest bond.", "Nd is calculated as trivalent, with its 4f electrons held in the core, so their moment and levels are left out. Its PAW file is pslibrary's, regenerated with an added f projector that was set by agreement with VASP.", "r²SCAN leaves the 4f electron of trivalent Ce at the Fermi level, which can make an insulator a metal. A partly filled 4f shell has several states in r²SCAN, and a calculation can end in one that is up to 0.1 eV per atom above the lowest.", "The moment on Ce is the spin alone, without the orbital moment, which opposes the spin and is usually larger."], "caution": "Some of these results are doubtful; see the notes after them.", "values": {"magnetic_order_without_the_4f_moments_of_Nd": "antiferromagnetic", "kind_of_order_is_decided_in_this_method": false, "net_moment_without_the_4f_moments_of_Nd_μB_per_formula_unit": 0.0, "site_moments_without_the_4f_moments_of_Nd_μB": {"Ce": [0.92, -0.92]}, "list_of_orders": [{"order": "the ground state's order (spins opposed in 2/3 of the Ce–Ce pairs at 4.00 Å, 1/3 at 6.92 Å and all at 14.01 Å)", "energy_meV_per_magnetic_atom": -130}, {"order": "spins opposed in 2/3 of the Ce–Ce pairs at 4.00 Å, 2/3 at 6.92 Å and none at 14.01 Å", "energy_meV_per_magnetic_atom": -1.1}, {"order": "spins opposed in 2/3 of the Ce–Ce pairs at 4.00 Å, 2/3 at 6.92 Å and all at 14.01 Å", "energy_meV_per_magnetic_atom": -1.1}, {"order": "parallel spins", "energy_meV_per_magnetic_atom": 0}]}, "structure": {"cell": {"a": 4.005, "c": 13.987}, "sites": [["Ce", "1a", 0, 0, 0], ["Nd", "1b", 0, 0, 0.5], ["H", "1c", "1/3", "2/3", 0], ["H", "1f", "2/3", "1/3", 0.5], ["Br", "2h", "1/3", "2/3", 0.3615], ["Br", "2i", "2/3", "1/3", 0.1396]], "relaxed_in": "r²SCAN+rVV10", "starting_structure": "a calculated one from the Open Quantum Materials Database"}, "ground_state": {"method": "r²SCAN+rVV10", "program": "our DFT code", "energy_above_hull_meV_per_atom": 0}, "notes_on_the_results": {"notes": ["By their coarse meshes of k-points, the list's energies can be several meV off.", "The magnetic order is undecided, since the states that were compared may fill their orbitals differently. The values are for the one that ends lowest. Spins are opposed in 2/3 of the Ce–Ce pairs at 4.00 Å.", "This is the lowest state found from six collinear starts. The list's distances and energies, per Ce, are from rougher runs with fewer k-points, on the structure relaxed from parallel spins. With the two compared states relaxed and with the full k-points, this state lies 131 meV per Ce below parallel spins. The list leaves out further states, from 0.0 up.", "In our runs on such 4f spins, the parallel order and the best opposed one mostly lie within a few meV, so a difference this large probably comes from another filling of the 4f orbitals. So the order is in doubt.", "Beside the open 4f shell of trivalent Ce, the gap in r²SCAN+rVV10 usually opens at the 4f levels, and one of this size was typically a third of HSE06's in our tests."]}}